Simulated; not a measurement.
{"formula": "SmAuIn", "space_group": "P-62m", "property": "orbital make-up of the electronic states", "method": {"name": "r²SCAN, with Löwdin's projections of the states", "program": "our DFT code", "known_error": "In our tests on 61 crystals, our DFT code and VASP agreed within 0.05 eV on a centre and 1 point on a share nine times in ten, but another choice of orbitals often changes a share by 10 to 60% of itself, and typically moves a centre by 0.1 eV, or by 0.3 for an early metal's d and 0.7 for a metal's p."}, "notes": ["Our DFT code projects the states on free atoms' orbitals, made orthogonal by Löwdin's method, and our own script averages over energy, so counts and shares are approximate.", "A shell's centre is the mean energy of the middle 80% of its filled states, over all its element's atoms, and its marks are the means around their 10% and 90% points. Its count includes its share of the bonds, so a formally empty shell has one too.", "Energies are from the Fermi level, and states are counted down to −12 eV, or −17 for Sm 5d, In 5s and In 5p. A shell may have gaps between its marks, so its centre is a mean and needn't be a level. Weight in a distant band can pull a mark far out, and the centre too.", "Densities of states are of both spins, and are converged to about 5%, except beside narrow peaks and in dips. Those at the Fermi level are averaged over about 0.1 eV, so beside a steep edge they take in its tail.", "The rest of the states lies in shells that aren't named, such as most elements' outer s, or in no orbital, as between the atoms. Most metals' empty p shells aren't projected on, so their neighbours' counts and shares take in part of that weight.", "The d shell of Sm is wide enough to take in part of the neighbours' states, so its weight in the filled states and at the Fermi level can be too high.", "These states are calculated without spin–orbit coupling, which would split Au 5d and In 5p.", "The remaining notes are on the crystal's structure and ground state.", "Sm is calculated as trivalent, with its 4f electrons held in the core, so their moment and levels are left out. Its PAW file is pslibrary's, regenerated with an added f projector that was set by agreement with VASP.", "The ground state's values with spin–orbit coupling are our DFT code's without it, plus the changes that VASP finds in r²SCAN, since our DFT code can't add it with our PAW files that hold 4f electrons in the core."], "caution": "The crystal's structure or ground state is in some doubt; see the notes after the results.", "structure": {"cell": {"a": 7.743, "c": 4.096}, "sites": [["Sm", "3f", 0.408, 0, 0], ["Au", "1a", 0, 0, 0], ["Au", "2d", "1/3", "2/3", 0.5], ["In", "3g", 0.745, 0, 0.5]], "relaxed_in": "r²SCAN", "starting_structure": "a measured one from the Crystallography Open Database"}, "values": {"filled_shells": {"Sm 5d": {"electrons_per_atom": 2.2, "centre_eV": -2.45, "lower_mark_eV": -6.0, "upper_mark_eV": -0.3}, "Au 5d": {"electrons_per_atom": 9.5, "centre_eV": -5.18, "lower_mark_eV": -5.8, "upper_mark_eV": -4.4}, "In 5s": {"electrons_per_atom": 1.2, "centre_eV": -5.88, "lower_mark_eV": -8.2, "upper_mark_eV": -2.3}, "In 5p": {"electrons_per_atom": 2.4, "centre_eV": -2.63, "lower_mark_eV": -6.2, "upper_mark_eV": -0.5}}, "states_at_the_fermi_level_per_eV_per_atom": 0.41, "mean_states_per_eV_per_atom_in_ranges_from_the_fermi_level": {"−1.5 to 0 eV": 0.56, "−0.3 to 0 eV": 0.44, "0 to 0.3 eV": 0.4, "0 to 1.5 eV": 0.54}, "shares_at_the_fermi_level_percent": {"Sm 5d": 51, "In 5p": 27, "Au 5d": 5, "In 5s": 2, "the rest": 15}, "states_at_the_fermi_level_per_eV_per_atom_of_its_element": {"Sm 5d": 0.62, "Au 5d": 0.058, "In 5s": 0.02, "In 5p": 0.33}}, "ground_state": {"method": "r²SCAN", "program": "our DFT code", "energy_above_hull_meV_per_atom": 0, "magnetic_order_without_4f_moments": "none"}, "notes_on_the_results": {"notes": ["Within 1.5 eV of the Fermi level the density of states, per eV and atom and averaged over about 0.1 eV, is highest (0.82) at +1.30 eV. Within 1.5 eV of the Fermi level it is lowest (0.28) at +0.40 eV.", "The remaining notes are on the crystal's structure and ground state.", "Learned potentials relaxed some other structures of this formula and put them higher, and DFT didn't calculate them, so one may still be lower."]}, "run_times": {"this_property": ["Our DFT code, r²SCAN single point with density of states (9 atoms, 324 k-points, 1,600-point k-mesh for the density of states): 29 s on 16 vCPUs (AMD EPYC)."]}}